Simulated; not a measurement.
{"formula": "TlBeGaCl4", "space_group": "P2_1/m", "property": "band gap", "method": {"name": "HSE06, without phonons or spin–orbit coupling, but for the values that name the coupling", "program": "dft", "known_error": "In our tests on 150 semiconductors to which it gave 1 to 4 eV, HSE06 missed the measured gap by 0.3 eV on average, and was up to about 1 eV too narrow in ionic ones."}, "notes": ["HSE06's band edges were sought on its k-mesh, at points where the ground state's bands lie at or near their edges, and where its own levels pointed to a narrower gap. So a place that symmetry doesn't fix is usually taken from those bands, and is only rough.", "The change that spin–orbit coupling makes to the gap is from HSE06 made self-consistent with it.", "In our tests on five halides of Tl or Pb, HSE06's gap with the coupling was 0.4 to 1.0 eV narrower than the measured one.", "Coordinates of k are in the reciprocal axes of the conventional cell."], "values": {"band_gap_eV": 3.92, "gap_type": "indirect", "valence_top_at": "zone-boundary point k = (0.5, 0, 0)", "conduction_bottom_at": "near k = (0.5, 0.33, 0)", "least_direct_gap_eV": 3.99, "least_direct_gap_at": "near k = (0.5, 0.29, 0)", "band_gap_with_spin_orbit_eV": 3.83, "least_direct_gap_with_spin_orbit_eV": 3.91}, "structure": {"cell": {"a": 6.127, "b": 6.63, "c": 9.114, "beta": 112.37}, "sites": [["Tl", "2e", 0.16, 0.25, 0.4046], ["Be", "2e", 0.6854, 0.25, 0.7809], ["Ga", "2e", 0.3003, 0.25, 0.982], ["Cl", "2e", 0.867, 0.25, 0.0231], ["Cl", "2e", 0.9199, 0.25, 0.6739], ["Cl", "4f", 0.5183, 0.5023, 0.2824]], "relaxed_in": "r²SCAN+rVV10", "starting_structure": "a calculated one from the Alexandria database"}, "ground_state": {"method": "r²SCAN+rVV10", "program": "dft", "energy_above_hull_meV_per_atom": 52, "band_gap_eV": 3.34, "band_gap_with_spin_orbit_eV": 3.26, "magnetic_order": "none"}, "run_times": {"this_property": ["HSE06 single point with band energies, 2 runs (14 atoms): 17 s (18 k-points, bands at 6 k-points) and 18 s (12 k-points, bands at 3 k-points) on 16 vCPUs (Intel Xeon).", "HSE06+SOC single point with band energies (14 atoms, 12 k-points, bands at 3 k-points): 1.9 min on 16 vCPUs (Intel Xeon).", "Together these used 40 vCPU-minutes."]}}